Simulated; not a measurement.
{"formula": "Y2ScN3", "space_group": "P-3m1", "property": "Bader charges", "method": {"name": "r²SCAN, with Bader's analysis of the density", "program": "our DFT code", "known_error": "In our tests on over 100 crystals, our DFT code's and VASP's mean charges of an element differed by 0.01 e in the median, and by about 0.3 e at most, in perchlorates, where our DFT code's match a calculation with all the electrons."}, "notes": ["A Bader charge is not an oxidation state: in a salt it's usually smaller, and in an alloy it also counts how the atoms share the space.", "Our own script averages the atoms' charges, and gives any maximum of the density on a bond between two like atoms of a non-metal or metalloid to those atoms."], "caution": "The crystal's structure or ground state is in some doubt; see the notes after the results.", "values": {"mean_charges_e": {"Y": 1.95, "Sc": 1.9, "N": -1.94}, "mean_basin_volumes_Å3": {"Y": 12.6, "Sc": 9.3, "N": 15.6}}, "structure": {"cell": {"a": 3.373, "c": 8.256}, "sites": [["Y", "2d", "1/3", "2/3", 0.3266], ["Sc", "1a", 0, 0, 0], ["N", "1b", 0, 0, 0.5], ["N", "2d", "1/3", "2/3", 0.8458]], "relaxed_in": "r²SCAN", "starting_structure": "a calculated one from the Open Quantum Materials Database"}, "ground_state": {"method": "r²SCAN", "program": "our DFT code", "energy_above_hull_meV_per_atom": 51, "magnetic_order": "none"}, "notes_on_the_results": {"notes": ["The remaining notes are on the crystal's structure and ground state.", "In r²SCAN, a gap as narrow as this crystal's is often half the real one, or less."]}, "run_times": {"this_property": ["Our DFT code, r²SCAN single point with Bader charges (6 atoms, 605 k-points): 7 s on 4 vCPUs (AMD EPYC)."]}}